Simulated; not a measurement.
{"material": "amorphous Fe₇₁B₂₁Ta₈", "nominal_atomic_percent": {"B": 21.0, "Fe": 71.0, "Ta": 8.0}, "how_its_cells_were_made": "The learned potential PET-OMat-S 1.0 cooled 4 melts of about 100 atoms (starting temperature 2400 to 3900 K) at 66 to 110 K/ps, with its pressure corrected to DFT's, to 45% of their starting temperature, and then to 300 K in a few ps. VASP, in r²SCAN at one k-point, with collinear spin from a ferromagnetic start, then relaxed each glass's atoms and volume at 0 K. So fast a quench leaves more disorder than a real glass has, and the composition may really crystallise or unmix.", "cell": "Number 3 of 4. One cell's values scatter about the glass's.", "atoms_in_the_cell": {"B": 20, "Fe": 69, "Ta": 8}, "structure": {"method": "A learned potential's quench, relaxed in r²SCAN by VASP.", "cubic_cell_side_angstrom": 10.225, "positions_angstrom": {"B": [[7.32, 6.36, 1.17], [0.43, 9.64, 4.52], [4.4, 9.7, 5.08], [3.51, 2.67, 7.76], [5.65, 5.84, 3.87], [4.62, 1.99, 2.57], [6.85, 2.96, 5.64], [2.43, 4.95, 2.69], [4.42, 6.75, 0.03], [9.88, 9.91, 0.26], [0.92, 9.93, 9.22], [7.41, 3.16, 1.14], [0.21, 6.81, 0.33], [6.15, 4.38, 4.77], [1.98, 3.02, 0.17], [8.13, 0.51, 6.62], [3.36, 4.25, 6.91], [0.36, 7.37, 7.23], [6.3, 9.29, 1.57], [8.81, 5.91, 3.33]], "Fe": [[3.78, 2.06, 9.96], [8.69, 2.48, 2.88], [0.45, 2.85, 1.6], [0.45, 4.43, 3.26], [9.31, 0.78, 8.63], [8.68, 2.58, 6.82], [2.48, 4.27, 8.83], [6.6, 1.78, 7.42], [6.43, 1.24, 1.66], [9.84, 8.29, 9.01], [0.17, 3.17, 9.29], [5.25, 10.07, 3.19], [8.86, 7.93, 1.31], [1.83, 1.51, 8.43], [3.03, 6.79, 1.93], [2.4, 4.16, 4.82], [6.27, 7.75, 0.11], [4.39, 5.85, 8.34], [9.06, 8.16, 4.13], [8.08, 3.57, 9.11], [9.14, 4.82, 7.31], [5.27, 6.12, 1.82], [6.34, 2.53, 3.64], [7.76, 10.0, 2.93], [1.2, 7.97, 5.43], [5.92, 7.29, 7.02], [8.43, 7.17, 7.01], [6.12, 0.97, 5.34], [7.31, 6.33, 4.98], [5.35, 10.17, 10.04], [4.78, 3.05, 5.95], [10.11, 9.91, 2.4], [5.35, 3.32, 1.23], [4.76, 7.67, 4.0], [8.28, 4.08, 4.64], [3.8, 1.4, 4.34], [1.39, 4.98, 0.78], [5.11, 3.51, 8.64], [8.15, 6.56, 9.33], [2.26, 6.11, 6.93], [2.99, 9.85, 9.7], [1.35, 8.68, 0.85], [1.08, 3.82, 7.07], [8.94, 0.75, 4.69], [0.06, 3.07, 5.09], [2.37, 6.94, 9.7], [6.64, 1.84, 9.68], [6.37, 4.98, 10.14], [7.83, 9.76, 0.27], [1.25, 1.04, 0.56], [3.73, 8.02, 6.2], [4.54, 5.59, 5.71], [6.86, 7.63, 2.79], [1.9, 8.74, 7.83], [2.66, 6.44, 4.31], [2.27, 10.06, 5.72], [3.28, 0.52, 1.8], [4.48, 8.26, 8.7], [0.42, 5.87, 8.7], [0.33, 1.08, 6.48], [2.79, 2.95, 2.11], [4.41, 4.24, 3.36], [2.63, 9.03, 3.49], [4.28, 8.56, 1.3], [8.88, 1.68, 0.62], [9.56, 9.18, 6.5], [3.72, 4.78, 0.52], [2.45, 2.21, 6.08], [7.04, 4.76, 2.69]], "Ta": [[1.29, 1.43, 3.69], [9.1, 4.91, 1.04], [6.85, 8.92, 5.3], [6.7, 4.77, 7.1], [7.13, 9.31, 8.16], [10.2, 5.85, 5.32], [0.64, 7.01, 2.69], [4.31, 0.48, 7.3]]}}, "density": {"method": "The volume that VASP's r²SCAN gave after the learned potential's quench.", "known_error": "Against 31 measured amorphous metals it was 3% high on average, and its root-mean-square error in a change was 9%.", "g_per_cm3": 8.57}}